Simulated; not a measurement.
{"formula": "NbMn3Rh4", "space_group": "P4/mmm", "property": "magnetocrystalline anisotropy and orbital moments", "method": {"name": "r²SCAN with spin–orbit coupling, in the projected form, by second variation, summed by tetrahedra", "program": "dft", "known_error": "On 20 ferromagnetic metals in our tests, given their measured structures and orders, it had the measured easy direction for 16 and the anisotropy constant within a factor of two for 10, but another order can reverse its sign. r²SCAN has no unique form for spins that can tilt. On 60 random magnets with small cells, in the DFT code but with smearing, older PAW data and coarser k-meshes, the spin–orbit part in its multicollinear form, which we trust less, differed from the projected form's by a median of 21%, and had the other sign for 6. In the projected form, second variation came within 10% of self-consistent runs for 56 of the 58 of those that had both."}, "notes": ["These values belong to the calculated collinear order, which may well not be the real one, and another order would have others.", "The anisotropy field is 2K/M, the magnetic hardness is √(K/μ₀M²), and the bound on the energy product is for a coercivity as large as that field.", "The anisotropy is for 0 K, and includes the dipolar energy. We haven't tested the orbital moments against measurements.", "An element's sites are numbered as they come in the structure.", "The remaining notes are on the crystal's structure and ground state.", "r²SCAN can give a metal moments that are too large, or that the real one lacks, and can choose the wrong order.", "r²SCAN's large moments on Mn made several metals' volumes over 5% too large in our tests."], "values": {"anisotropy_constant_MJ_per_m3": 0.45, "anisotropy_energy_meV_per_magnetic_atom": 0.11, "easy_axis": "c", "direction_is_clear_of_the_k_point_error": true, "anisotropy_field_T": 0.8, "magnetic_hardness_parameter": 0.53, "bound_on_the_energy_product_kJ_per_m3": 399, "spin_magnetisation_T": 1.42, "orbital_moments_μB": {"spins along c": {"Nb": 0.0, "Mn1": 0.015, "Mn2": 0.017, "Mn3": 0.015, "Rh": 0.029}, "spins along a": {"Nb": -0.003, "Mn1": 0.015, "Mn2": 0.015, "Mn3": 0.018, "Rh": 0.028}}}, "structure": {"cell": {"a": 4.348, "c": 6.177}, "sites": [["Nb", "1a", 0, 0, 0], ["Mn", "1b", 0, 0, 0.5], ["Mn", "1c", 0.5, 0.5, 0], ["Mn", "1d", 0.5, 0.5, 0.5], ["Rh", "4i", 0, 0.5, 0.2494]], "relaxed_in": "r²SCAN", "starting_structure": "a calculated one from the Alexandria database"}, "ground_state": {"method": "r²SCAN", "program": "dft", "energy_above_hull_meV_per_atom": 0, "magnetic_order": "ferromagnetic"}, "notes_on_the_results": {"notes": ["Spin–orbit coupling is added to the collinear state by second variation. In r²SCAN the spin moments within atomic spheres are Nb −0.10, Mn1 4.02, Mn2 3.95, Mn3 4.00, Rh 0.59 μB. The magnetic atoms are taken to be those of Mn1, Mn2 and Mn3.", "The easy axis is c. Spins at right angles to it, along a, cost 0.110 meV per magnetic atom more, so K = 0.45 MJ/m³, to within about 0.02 from the k-points and how they are summed.", "In meV per magnetic atom, the energy along a less that along c is made of +0.112 from spin–orbit coupling in second variation with smearing, +0.007 from removing the smearing and −0.010 from the dipolar fields between the atoms (without a sample's shape). Half the change in each element's spin–orbit energy is Nb −0.024, Mn −0.039, Rh +0.174. That splits what two elements cause together equally between them, and would add up to the first part if second order were exact.", "Orbital moments are means over a site's atoms, projected on orthogonalised (Löwdin) atomic orbitals, in second variation, and positive where parallel to the atom's spin.", "The dipolar part is summed over the spin density of the run without spin–orbit coupling. It leaves out each atom's field on itself, taking an atom to be all the points that lie nearest to it.", "In its projected form, r²SCAN sees the spin density only along the direction that is being tested, so a tilt of the spins away from that direction has no exchange field.", "The finest k-mesh has 3,456 points. The directions' energies are summed on it by tetrahedra, which have no smearing but converge more slowly with the k-mesh. The density, the spin and orbital moments and the elements' shares have a Gaussian smearing of 0.1 eV. The PAW data and the cutoff, of 528 eV, are the defaults of the DFT code."]}, "run_times": {"this_property": ["r²SCAN single point (8 atoms, 432 k-points, spin-polarised): 22 s on 4 vCPUs (Intel Xeon).", "NumPy and SciPy, dipolar sum over the spin density: 4 s on 4 vCPUs (Intel Xeon).", "r²SCAN single point with force-theorem magnetic anisotropy, continued from the converged state (8 atoms, 432 k-points, 3,456-point k-mesh for the non-self-consistent bands, spin-polarised): 3.5 min on 4 vCPUs (Intel Xeon).", "Together these used 16 vCPU-minutes."]}}